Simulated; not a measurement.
{"formula": "Mg4Pt2AlGe", "space_group": "P-6m2", "property": "plasma frequency and Fermi velocity", "method": {"name": "r²SCAN", "program": "The DFT code and BoltzTraP2 26.3.1", "known_error": "In our tests on 28 metals, its plasma frequencies missed the measured ones by 13% in the median and were mostly too high, most of all in the magnets Fe and FeSn, at 1.7 and 2.6 times the measured."}, "notes": ["BoltzTraP2 interpolated the bands from 135 irreducible k-points. The sums over the Fermi surface are at 300 K, without spin–orbit coupling. The plasma frequency is Drude's, unscreened. All electrons are taken to have one mean free path λ, which isn't calculated. Correlations that make electrons heavier are left out."], "structure": {"cell": {"a": 4.365, "c": 8.551}, "sites": [["Mg", "2g", 0, 0, 0.3293], ["Mg", "2h", "1/3", "2/3", 0.1644], ["Pt", "1a", 0, 0, 0], ["Pt", "1d", "1/3", "2/3", 0.5], ["Al", "1e", "2/3", "1/3", 0], ["Ge", "1f", "2/3", "1/3", 0.5]], "relaxed_in": "r²SCAN", "starting_structure": "a calculated one from the Open Quantum Materials Database"}, "values": {"plasma_frequency_eV": 4.75, "rms_fermi_velocity_1e5_m_per_s": 9.96, "resistivity_times_mean_free_path_1e-16_ohm_m2": 22.3, "lowest_plasma_frequency_eV": 1.22, "highest_plasma_frequency_eV": 5.75, "resistivity_times_mean_free_path_along_best_axis_1e-16_ohm_m2": 15.4, "resistivity_times_mean_free_path_along_worst_axis_1e-16_ohm_m2": 232}, "ground_state": {"method": "r²SCAN", "program": "dft", "energy_above_hull_meV_per_atom": 14, "magnetic_order": "none"}, "notes_on_the_results": {"notes": ["The plasma frequency is 5.75 eV in the ab plane and 1.22 along c, with a root mean square of 4.75. On their own k-mesh, these sums have 0.15 states per eV and atom at the Fermi level.", "The resistivity times λ is 15.4 × 10⁻¹⁶ Ω m² in the ab plane and 232 along c, with a harmonic mean of 22.3."]}, "run_times": {"this_property": ["r²SCAN single point with band energies, 2 runs (8 atoms, 405 k-points): 16 s (bands at 64 k-points) and 24 s (bands at 135 k-points) on 4 vCPUs (AMD EPYC).", "r²SCAN single point with band energies (8 atoms, 405 k-points, bands at 320 k-points): 19 s on 16 vCPUs (AMD EPYC).", "BoltzTraP2, band interpolation and Boltzmann transport, 2 runs (8 atoms, 5 bands): 10 s (64 irreducible k-points) and 10 s (135 irreducible k-points) on 4 vCPUs (AMD EPYC).", "Together these used 9.1 vCPU-minutes."]}}